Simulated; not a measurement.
{"formula": "CsKCoI4", "space_group": "P2_1/m", "property": "magnetic ordering temperature, exchange couplings and magnons", "method": {"name": "r²SCAN+U+rVV10 (U = 2.3 eV on Co) fit to collinear orders' energies, with a classical Monte Carlo", "program": "The DFT code and UppASD 6.0.2", "known_error": "On oxides and fluorides with a U it was mostly too low, and came within a quarter of the measured ordering temperature for 7 of 9 in our first test but only 1 of 11 in a second, where it gave 0.1 to 2 times the measured one, and it was far too high for a ferromagnetic iodide."}, "notes": ["These values belong to the calculated collinear order, which may well not be the real one, and another order would have others.", "The couplings are from the energies of collinear orders, with the relaxed crystal held. 14 runs were made, in cells of up to 28 atoms. The k-meshes have 12 to 24 points.", "The model leaves out anisotropy, which can hold a collinear order against a small gain.", "The Curie–Weiss temperature is much rougher than an ordering temperature, and can have the wrong sign where couplings compete.", "A coupling's neighbours are the number of such pairs that an atom of its first site has, on average.", "With the same couplings, quantum spins S would have mean-field and Curie–Weiss temperatures (S + 1)/S times as large as these classical ones.", "With a U the couplings and magnons may still be too strong. Classical spins order too low, which can hide that in the temperature.", "The values leave out spin–orbit coupling.", "The remaining notes are on the crystal's structure and ground state.", "In our tests on five chlorides and bromides, the gap in r²SCAN with a U was up to 1.5 eV too narrow.", "With spin–orbit coupling a gap in r²SCAN+U+rVV10 is usually too narrow, so it needn't be nearer the real one than the gap without.", "r²SCAN+U+rVV10 can choose the wrong magnetic order, or give one to a crystal that really has none."], "caution": "Some of these results are doubtful; see the notes after them.", "structure": {"cell": {"a": 7.295, "b": 8.105, "c": 10.767, "beta": 111.71}, "sites": [["Cs", "2e", 0.2114, 0.25, 0.418], ["K", "2e", 0.2987, 0.25, 0.9593], ["Co", "2e", 0.6868, 0.25, 0.7965], ["I", "2e", 0.888, 0.25, 0.0531], ["I", "2e", 0.8922, 0.25, 0.6441], ["I", "4f", 0.4589, -0.0082, 0.7435]], "relaxed_in": "r²SCAN+U+rVV10 (U = 2.3 eV on Co)", "starting_structure": "a calculated one from the Alexandria database"}, "values": {"neel_temperature_K": null, "mean_field_temperature_K": null, "curie_weiss_temperature_K": -15, "model_keeps_the_order": false, "magnon_bandwidth_meV": null, "mean_spins_with_what_they_induce_μB": {"Co": 3.0}, "chief_couplings": [{"pair": "Co–Co", "distance_Å": 7.2, "neighbours": 2, "spins": "half opposed", "J_meV": -0.49}, {"pair": "Co–Co", "distance_Å": 7.2, "neighbours": 2, "spins": "half opposed", "J_meV": -0.34}, {"pair": "Co–Co", "distance_Å": 7.29, "neighbours": 2, "spins": "opposed", "J_meV": -0.09}, {"pair": "Co–Co", "distance_Å": 8.1, "neighbours": 2, "spins": "opposed", "J_meV": -0.98}]}, "ground_state": {"method": "r²SCAN+U+rVV10", "program": "dft", "energy_above_hull_meV_per_atom": 0, "magnetic_order": "antiferromagnetic"}, "notes_on_the_results": {"notes": ["They are fitted to E = −Σ J e·e over pairs of unit vectors, so a positive J favours parallel spins. There are 5 couplings, out to 8.1 Å, which take in those of longer bonds. Of the couplings, 1 is too small to tell from none, and taken as none. The fit misses the energies by 0.04 meV per spin, where those energies span 3.0 meV per spin. So large a misfit could hide weak couplings that matter, so the results are rough.", "All of one atom's couplings add up to: Co +2.16 meV. In such a sum each counts as positive where it favours this order. In the model, parallel spins lie 3.0 meV per spin above this order, with the structure held.", "Cooled in UppASD, the model ends in a spiral or canted state, 0.09 meV per spin below this order. That gain is 7.4% of the cooled state's energy. In that state the Co–Co pairs at 7.20 Å that are parallel in this order have a mean cosine of −0.24, and the Co–Co pairs at 7.20 Å that are opposed in this order have a mean cosine of −0.18.", "In a classical Monte Carlo (UppASD) the cooled state orders at 3.5 K, against 8.8 K in mean field. Since that state isn't the collinear order that was calculated, neither of its temperatures is given as a value.", "The remaining notes are on the crystal's structure and ground state.", "The ground state's band edges weren't searched for again with spin–orbit coupling, so its gap with that may be too wide."]}, "run_times": {"this_property": ["r²SCAN+U+rVV10 single point, 14 runs (spin-polarised): from 15 s (14 atoms, 24 k-points) to 36 s (28 atoms, 12 k-points) on 16 vCPUs (Intel Xeon), summing to 5.6 min.", "UppASD, classical Heisenberg Monte Carlo temperature scan with the model's ground state (4 spins and 16 couplings per cell, supercells of some thousands of spins): 35 s on 16 vCPUs (Intel Xeon).", "Together these used 99 vCPU-minutes."]}}